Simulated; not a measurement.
{"formula": "NbRhGe", "space_group": "Pnma", "property": "relaxed structure and formation energy", "method": {"name": "r²SCAN", "program": "dft", "known_error": "On alloys and other crystals with few anions or none in our tests, it missed measured formation enthalpies by 0.05 eV per atom and volumes by 1.5% on average. Its competing phases and elements may have used one too. Put on one zero, their energies agreed within 0.13 meV per atom in nine of ten, but about one magnetic run in fifty ended in another state."}, "notes": ["A learned potential took the relaxation's first steps, and DFT finished it. No distortion of lower symmetry was looked for, except any that an order of spins or orbitals brings, so the crystal may be unstable against one.", "The hull is built from a list of measured and predicted phases of these elements, in the same method. Most of those were relaxed by a learned potential and then loosely by DFT, which in a few left the potential's cell as it was.", "In our tests the cohesive energies of 22 transition metals missed by 0.4 eV per atom on average, and a compound carries its elements' errors in proportion.", "The states at the Fermi level are averaged over about 0.1 eV.", "The formation energy is relative to bcc Nb, fcc Rh and diamond Ge.", "Our list of phases has no other structure of this formula, so none was compared."], "structure": {"cell": {"a": 6.471, "b": 3.838, "c": 7.434}, "sites": [["Nb", "4c", 0.0275, 0.25, 0.1784], ["Rh", "4c", 0.1431, 0.25, 0.562], ["Ge", "4c", 0.261, 0.25, 0.8761]], "relaxed_in": "r²SCAN", "before_relaxation": {"source": "a calculated one from the Materials Project", "space_group": "Pnma", "cell": {"a": 6.49, "b": 3.843, "c": 7.449}, "sites": [["Nb", "4c", 0.0275, 0.25, 0.1781], ["Rh", "4c", 0.1429, 0.25, 0.5618], ["Ge", "4c", 0.2614, 0.25, 0.8758]]}}, "values": {"formation_energy_eV_per_atom": -0.671, "energy_above_hull_meV_per_atom": 0, "cohesive_energy_eV_per_atom": 5.92, "band_gap_eV": 0.0, "states_at_fermi_level_per_eV_per_atom": 0.2, "unenhanced_sommerfeld_coefficient_mJ_per_K2_per_mol_of_atoms": 0.46, "density_g_per_cm3": 9.66, "volume_Å3_per_atom": 15.38, "magnetic_order": "none", "dimensions_of_bonding": 3, "is_polar": false, "nearest_neighbours_Å": {"Rh–Ge": 2.44, "Nb–Ge": 2.71}, "neighbours": {"Nb": "5 Ge (3 at 2.71 and 2 at 2.78 Å), 6 Rh at 2.94 to 3.06 Å and 4 Nb (2 at 3.29 and 2 at 3.41 Å)", "Rh": "4 Ge (2 at 2.44, 1 at 2.46 and 1 at 2.52 Å), 2 Rh at 2.82 Å and 6 Nb at 2.94 to 3.06 Å [distorted cuboctahedron]", "Ge": "4 Rh (2 at 2.44, 1 at 2.46 and 1 at 2.52 Å) and 5 Nb (3 at 2.71 and 2 at 2.78 Å)"}, "shortest_distances_of_other_pairs_Å": {"Ge–Ge": 3.74}, "lowest_mixture_of_other_formulas": [{"formula": "Nb5Ge3", "space_group": "I4/mcm", "share_of_atoms": 0.444, "formation_energy_eV_per_atom": -0.555, "structure_is_from": "Alexandria"}, {"formula": "RhGe", "space_group": "Pnma", "share_of_atoms": 0.333, "formation_energy_eV_per_atom": -0.558, "structure_is_from": "the Materials Project"}, {"formula": "NbRh3", "space_group": "P6_3/mmc", "share_of_atoms": 0.222, "formation_energy_eV_per_atom": -0.582, "structure_is_from": "the Materials Project"}], "energy_above_that_mixture_meV_per_atom": -109}, "notes_on_the_results": {"notes": ["The relaxed crystal is itself among the listed phases, one from the Materials Project, and the Materials Project or the COD lists a sample in its space group.", "No lower state came from starting with parallel spins.", "It has no gap, as the valence and conduction bands overlap, by at least 0.39 eV."]}, "run_times": {"relaxation_and_ground_state": ["r²SCAN single point, 5 runs (12 atoms): from 10 s (168 k-points, light settings) to 21 s (480 k-points) on 4 vCPUs (AMD EPYC), summing to 77 s.", "r²SCAN relaxation (12 atoms, 224 k-points, 6 steps): 11 s on 16 vCPUs (AMD EPYC).", "r²SCAN single point with band energies, 2 runs (12 atoms, 240 k-points): 14 s (bands at 220 k-points) and 24 s (bands at 692 k-points) on 16 vCPUs (AMD EPYC).", "r²SCAN single point with band energies, 2 runs (12 atoms, 240 k-points): 18 s (bands at 14 k-points) and 19 s (bands at 10 k-points) on 4 vCPUs (AMD EPYC).", "Together these used 21 vCPU-minutes."]}}